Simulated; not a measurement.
{"formula": "LiInCr4S8", "space_group": "F-43m", "property": "magnetocrystalline anisotropy and orbital moments", "method": {"name": "r²SCAN with spin–orbit coupling, by second variation with a local stand-in for r²SCAN's exchange–correlation kernel in the spins' response", "program": "dft", "known_error": "We haven't tested its orbital moments against measurements."}, "notes": ["The crystal and its order are cubic, so to second order in the coupling no direction is favoured. The fourth-order constant that is left isn't calculated.", "Orbital moments are means over a site's atoms, within atomic spheres, in second variation, and positive where parallel to the atom's spin.", "The finest k-mesh has 64 points, with 148 empty bands and a smearing of 0.05 eV.", "An element's sites are numbered as they come in the structure.", "The remaining notes are on the crystal's structure and ground state.", "r²SCAN can choose the wrong magnetic order, or give one to a crystal that really has none."], "caution": "The crystal's structure or ground state is in some doubt; see the notes after the results.", "structure": {"cell": {"a": 10.188}, "sites": [["Li", "4a", 0, 0, 0], ["In", "4c", 0.25, 0.25, 0.25], ["Cr", "16e", 0.6295, 0.6295, 0.6295], ["S", "16e", 0.3892, 0.3892, 0.3892], ["S", "16e", 0.863, 0.863, 0.863]], "relaxed_in": "r²SCAN", "starting_structure": "a calculated one from the Materials Project"}, "values": {"anisotropy_constant_MJ_per_m3": null, "spin_magnetisation_T": 0.53, "orbital_moments_μB": {"spins along a": {"Cr": -0.019}}}, "ground_state": {"method": "r²SCAN", "program": "dft", "energy_above_hull_meV_per_atom": 0, "magnetic_order": "ferromagnetic"}, "notes_on_the_results": {"notes": ["Spin–orbit coupling is added to the collinear state by second variation. In r²SCAN the spin moments within atomic spheres are Cr 2.78, S1 −0.05, S2 −0.08 μB. Without spin–orbit coupling, and on a rough k-mesh, the gap is about 1.0 eV.", "The remaining notes are on the crystal's structure and ground state.", "The gap depends on the magnetic order: on the k-points of the final runs in r²SCAN, an order with opposed spins at +5.9 meV per Cr has a gap about 0.7 eV wider than the given order's.", "Without a U, the gap in r²SCAN of a compound with moments on an open d shell can be several times too narrow."]}, "run_times": {"this_property": ["r²SCAN single point with force-theorem magnetic anisotropy (14 atoms, 4×4×4 k-mesh, spin-polarised): 1.7 min on 4 vCPUs (Intel Xeon)."]}}